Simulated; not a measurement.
{"formula": "Cu3ScTe4", "space_group": "P-43m", "property": "relaxed structure and formation energy", "method": {"name": "r²SCAN+rVV10", "program": "dft"}, "notes": ["A learned potential took the relaxation's first steps, and DFT finished it. No distortion of lower symmetry was looked for, except any that an order of spins or orbitals brings, so the crystal may be unstable against one.", "The values with spin–orbit coupling rest on a further run, with no atom moved. All the others leave it out.", "The hull is built from a list of measured and predicted phases of these elements, in the same method. Most of those were relaxed by a learned potential and then loosely by DFT, which in a few left the potential's cell as it was.", "In our tests the cohesive energies of 22 transition metals missed by 0.4 eV per atom on average, and a compound carries its elements' errors in proportion.", "The states at the Fermi level are averaged over about 0.1 eV.", "The formation energy is relative to fcc Cu, hcp Sc (ferromagnetic in r²SCAN+rVV10, unlike the real metal; the moments lower that metal by about 40 meV per Sc atom) and trigonal Te.", "Our list of phases has no other structure of this formula, so none was compared."], "structure": {"cell": {"a": 5.87}, "sites": [["Cu", "3c", 0, 0.5, 0.5], ["Sc", "1b", 0.5, 0.5, 0.5], ["Te", "4e", 0.2292, 0.2292, 0.2292]], "relaxed_in": "r²SCAN+rVV10", "before_relaxation": {"source": "a calculated one from the Alexandria database", "space_group": "P-43m", "cell": {"a": 5.951}, "sites": [["Cu", "3c", 0, 0.5, 0.5], ["Sc", "1b", 0.5, 0.5, 0.5], ["Te", "4e", 0.2307, 0.2307, 0.2307]]}}, "values": {"formation_energy_eV_per_atom": -0.386, "energy_above_hull_meV_per_atom": 116, "cohesive_energy_eV_per_atom": 3.71, "band_gap_eV": 0.0, "states_at_fermi_level_per_eV_per_atom": 0.89, "unenhanced_sommerfeld_coefficient_mJ_per_K2_per_mol_of_atoms": 2.11, "density_g_per_cm3": 6.13, "volume_Å3_per_atom": 25.28, "magnetic_order": "none", "formation_energy_with_spin_orbit_eV_per_atom": -0.386, "band_gap_with_spin_orbit_eV": 0.0, "states_at_fermi_level_with_spin_orbit_per_eV_per_atom": 0.74, "dimensions_of_bonding": 3, "is_polar": false, "nearest_neighbours_Å": {"Cu–Te": 2.62, "Sc–Te": 2.75}, "neighbours": {"Cu": "4 Te at 2.62 Å and 2 Sc at 2.93 Å [CuTe₄ tetrahedron, angles 105 to 118°]", "Sc": "4 Te at 2.75 Å and 6 Cu at 2.93 Å [ScTe₄ tetrahedron]", "Te": "3 Cu at 2.62 Å and 1 Sc at 2.75 Å"}, "lowest_mixture_of_other_formulas": [{"formula": "Cu5Te4", "space_group": "Pmm2", "share_of_atoms": 0.562, "formation_energy_eV_per_atom": -0.076, "structure_is_from": "our own calculations"}, {"formula": "Sc2Te3", "space_group": "Fddd", "share_of_atoms": 0.312, "formation_energy_eV_per_atom": -1.442, "structure_is_from": "the Materials Project"}, {"formula": "CuTe", "space_group": "Pmmn", "share_of_atoms": 0.125, "formation_energy_eV_per_atom": -0.069, "structure_is_from": "the Materials Project"}], "energy_above_that_mixture_meV_per_atom": 116}, "notes_on_the_results": {"notes": ["Through its 4 Te, Cu shares edges with 2 Sc, and corners with 8 Cu (Cu–Te–Cu 105°). Through its 4 Te, Sc shares edges with 6 Cu.", "No lower state came from starting with parallel or opposed spins."], "on_the_method": {"known_error": "On compounds with a large volume per atom in our tests, it missed measured formation enthalpies by 0.06 eV per atom and volumes by 1.7% on average. Its competing phases and elements may have used any of our builds. Put on one zero, their energies agreed within 0.13 meV per atom in nine of ten, but about one magnetic run in fifty ended in another state."}}, "run_times": {"relaxation_and_ground_state": ["The learned potential PET-MAD, first guess at the structure, which DFT may not use (8 atoms): 14 s on 4 vCPUs (AMD EPYC).", "r²SCAN+rVV10 single point, 7 runs (8 atoms): from 5 s (256 k-points, light settings) to 13 s (256 k-points, spin-polarised, light settings) on 4 vCPUs (AMD EPYC), summing to 57 s.", "r²SCAN+rVV10 single point, 2 runs (16 atoms, 128 k-points, spin-polarised, light settings): 19 to 20 s each on 16 vCPUs (AMD EPYC).", "r²SCAN+rVV10 relaxation (8 atoms, 256 k-points, 5 steps): 13 s on 4 vCPUs (AMD EPYC).", "r²SCAN+rVV10 single point with band energies (8 atoms, 256 k-points, bands at 72 k-points): 14 s on 4 vCPUs (AMD EPYC).", "r²SCAN+rVV10 single point with density of states (8 atoms, 5×5×5 k-mesh, 10×10×10 k-mesh for the density of states): 12 s on 4 vCPUs (AMD EPYC).", "r²SCAN+rVV10+SOC single point with density of states (8 atoms, 5×5×5 k-mesh, 10×10×10 k-mesh for the density of states): 14 s on 16 vCPUs (AMD EPYC).", "Together these used 21 vCPU-minutes."]}}